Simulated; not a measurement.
{"formula": "Gd2Ni2In", "space_group": "Cmmm", "property": "electric field gradients and quadrupole couplings", "method": {"name": "r²SCAN", "program": "our DFT code", "known_error": "In our tests on 74 crystals, none a known magnet or with a U, 83 quadrupole couplings lay typically 10% from the measured ones, but small ones can be far off, and in four salts with nearly degenerate d orbitals Fe's Mössbauer splittings were mostly 1.6 to 3 times too large."}, "notes": ["The gradients are for atoms at rest. Vzz is the tensor's principal value of largest size. A coupling is the size of eQVzz/h, for the isotope's tabulated quadrupole moment Q (Stone, IAEA, INDC(NDS)-0833, 2021).", "Spin–orbit coupling is left out, which can move the gradients at and beside Gd and In. In our tests it moved some heavy elements' by next to nothing, and Bi's in Bi₂Se₃ by over half.", "The gradient at Ni is less sure than the known error says. In our repeats of gradients over 0.3 × 10²¹ V/m² that passed our other checks, our DFT code's and VASP's sizes differed by over a quarter at 17 of 48 sites of Ni and 12 of 44 of Ir, against 4% of all others.", "The gradient at Gd is less sure than the known error says: in our tests on three metals, Gd's was 0.4 to 1.6 times the measured one.", "The gradients are those of the magnetic state, whose order, uneven filling of the orbitals or slight distortion can give a site a gradient or an asymmetry that the structure's symmetry forbids. Where it makes a site's atoms differ, the largest is given. An NQR line leaves out the hyperfine field of that order, which would split it.", "The remaining notes are on the crystal's structure and ground state.", "r²SCAN can choose the wrong magnetic order in a metal."], "caution": "Some of these results are doubtful; see the notes after them.", "structure": {"cell": {"a": 3.902, "b": 14.232, "c": 3.727}, "sites": [["Gd", "4i", 0, 0.1375, 0], ["Ni", "4j", 0, 0.3004, 0.5], ["In", "2c", 0.5, 0, 0.5]], "relaxed_in": "r²SCAN", "starting_structure": "a calculated one from the Materials Project"}, "values": {"sites": {"Gd": {"Vzz_1e21_V_per_m2": -2.98, "asymmetry": 0.46, "isotope": "155Gd", "quadrupole_coupling_size_MHz": 91.6, "highest_NQR_line_MHz": 47.4}, "Ni": {"Vzz_1e21_V_per_m2": 5.43, "asymmetry": 0.68, "isotope": "61Ni", "quadrupole_coupling_size_MHz": 21.3, "highest_NQR_line_MHz": 11.4}, "In": {"Vzz_1e21_V_per_m2": -12.4, "asymmetry": 0.22, "Vzz_axis": "along b (towards a neighbouring Ni)", "isotope": "115In", "quadrupole_coupling_size_MHz": 231, "highest_NQR_line_MHz": 38.4}}}, "ground_state": {"method": "r²SCAN", "program": "our DFT code", "energy_above_hull_meV_per_atom": 0, "magnetic_order": "antiferromagnetic"}, "notes_on_the_results": {"notes": ["By Löwdin's projections, In's p orbital along the axis of Vzz holds 0.89 electrons, and the two across it 0.74 each on average. These counts move charge from anions to cations, so they compare only between sites with like neighbours, and to about 0.03 electron. In our tests an imbalance of under 0.2 electron followed the gradient poorly.", "At Gd and Ni, a coarser mesh of k-points may change the gradient by up to a quarter, or by 0.04 × 10²¹ V/m² where it is small.", "The remaining notes are on the crystal's structure and ground state.", "Learned potentials relaxed some other structures of this formula and put them higher, and DFT didn't calculate them, so one may still be lower."]}, "run_times": {"this_property": ["Our DFT code, r²SCAN single point with electric field gradients, 2 runs (10 atoms, spin-polarised): 54 s (1,024 k-points) and 1.9 min (2,160 k-points) on 16 vCPUs (AMD EPYC).", "Our DFT code, r²SCAN single point (10 atoms, 480 k-points, spin-polarised): 33 s on 16 vCPUs (AMD EPYC).", "Together these used 54 vCPU-minutes."]}}